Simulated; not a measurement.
{"formula": "Sr6RhPd", "space_group": "C2/m", "property": "Bader charges", "method": {"name": "r²SCAN+rVV10, with Bader's analysis of the density", "program": "our DFT code", "known_error": "In our tests on over 100 crystals, our DFT code's and VASP's mean charges of an element differed by 0.01 e in the median, and by about 0.3 e at most, in perchlorates, where our DFT code's match a calculation with all the electrons."}, "notes": ["Sites are numbered by element in the order of the structure's list, and are given only where an element's atoms differ by 0.05 e or more.", "A Bader charge is not an oxidation state: in a salt it's usually smaller, and in an alloy it also counts how the atoms share the space.", "Our own script averages the atoms' charges, and gives any maximum of the density on a bond between two like atoms of a non-metal or metalloid to those atoms.", "Electrons between the atoms, as in an electride, count as an atom's unless the density has a maximum there."], "values": {"mean_charges_e": {"Sr": 0.86, "Rh": -2.85, "Pd": -2.31}, "charges_of_unlike_sites_e": {"Sr1": 0.76, "Sr2": 0.91}, "mean_basin_volumes_Å3": {"Sr": 35.8, "Rh": 62.0, "Pd": 56.1}}, "structure": {"cell": {"a": 7.41, "b": 12.726, "c": 7.406, "beta": 107.61}, "sites": [["Sr", "4i", 0.2479, 0, 0.7555], ["Sr", "8j", 0.2423, 0.1584, 0.2452], ["Rh", "2a", 0, 0, 0], ["Pd", "2d", 0, 0.5, 0.5]], "relaxed_in": "r²SCAN+rVV10", "starting_structure": "a calculated one from the Alexandria database"}, "ground_state": {"method": "r²SCAN+rVV10", "program": "our DFT code", "energy_above_hull_meV_per_atom": 20, "magnetic_order": "none"}, "run_times": {"this_property": ["Our DFT code, r²SCAN+rVV10 single point with Bader charges (8 atoms, 288 k-points): 21 s on 16 vCPUs (AMD EPYC)."]}}